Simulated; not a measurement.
{"formula": "CsYHgI6", "space_group": "C2", "property": "orbital make-up of the electronic states", "method": {"name": "r²SCAN+rVV10, with Löwdin's projections of the states", "program": "our DFT code", "known_error": "In our tests on 61 crystals, our DFT code and VASP agreed within 0.05 eV on a centre and 1 point on a share nine times in ten, but another choice of orbitals often changes a share by 10 to 60% of itself, and typically moves a centre by 0.1 eV, or by 0.3 for an early metal's d and 0.7 for a metal's p."}, "notes": ["Our DFT code projects the states on free atoms' orbitals, made orthogonal by Löwdin's method, and our own script averages over energy, so counts and shares are approximate.", "A shell's centre is the mean energy of the middle 80% of its filled states, over all its element's atoms, and its marks are the means around their 10% and 90% points. Its count includes its share of the bonds, so a formally empty shell has one too.", "Energies are from the valence-band top, and states are counted down to −17 eV. A shell may have gaps between its marks, so its centre is a mean and needn't be a level. Weight in a distant band can pull a mark far out, and the centre too.", "The shares of the highest filled and the lowest empty state are means over any states that are degenerate with them. Those within 0.3 eV can differ, since a flatter band nearby can outweigh that state.", "The empty d shell of Cs isn't projected on, so the other atoms' shares take in part of that weight.", "The d shell of Y is wide enough to take in part of the neighbours' states, so its weight in the filled states can be too high.", "These states are calculated without spin–orbit coupling, which would split Cs 5p, Hg 5d and I 5p.", "The remaining notes are on the crystal's structure and ground state.", "The gap of a halide in r²SCAN+rVV10 is typically 25 to 35% too narrow, by our tests.", "With spin–orbit coupling a gap in r²SCAN+rVV10 is usually too narrow, so it needn't be nearer the real one than the gap without."], "caution": "Some of these results are doubtful; see the notes after them.", "structure": {"cell": {"a": 7.613, "b": 14.372, "c": 7.947, "beta": 97.61}, "sites": [["Cs", "2a", 0, 0, 0], ["Y", "2b", 0, 0.3328, 0.5], ["Hg", "2b", 0, 0.6402, 0.5], ["I", "4c", 0.156, 0.4863, 0.3062], ["I", "4c", 0.2045, 0.1952, 0.2897], ["I", "4c", 0.2189, 0.7897, 0.2173]], "relaxed_in": "r²SCAN+rVV10", "starting_structure": "a calculated one from the Alexandria database"}, "values": {"filled_shells": {"Cs 5p": {"electrons_per_atom": 6.0, "centre_eV": -7.35, "lower_mark_eV": -7.4, "upper_mark_eV": -7.3}, "Y 4d": {"electrons_per_atom": 1.8, "centre_eV": null, "lower_mark_eV": null, "upper_mark_eV": -0.8}, "Hg 5d": {"electrons_per_atom": 10.0, "centre_eV": -6.04, "lower_mark_eV": -6.4, "upper_mark_eV": -5.4}, "I 5p": {"electrons_per_atom": 5.4, "centre_eV": -1.25, "lower_mark_eV": -2.7, "upper_mark_eV": -0.3}}, "shares_within_0.3_eV_of_the_valence_band_top_percent": {"I 5p": 96, "Hg 5d": 1, "Y 4d": 1, "the rest": 2}, "shares_within_0.3_eV_of_the_conduction_band_bottom_percent": {"I 5p": 38, "Y 4d": 13, "Hg 5d": 1, "the rest": 48}, "shares_of_the_highest_filled_state_percent": {"I 5p": 93, "Y 4d": 2, "Hg 5d": 2, "the rest": 3}, "shares_of_the_lowest_empty_state_percent": {"I 5p": 36, "Y 4d": 12, "Hg 5d": 1, "the rest": 51}}, "ground_state": {"method": "r²SCAN+rVV10", "program": "our DFT code", "energy_above_hull_meV_per_atom": 64, "magnetic_order": "none"}, "notes_on_the_results": {"notes": ["Part of Y 4d lies far down, among the s bands, which pull its lower mark down to −9.9 eV, and can pull its centre too, which comes out at −2.25 eV, so neither is given as a value.", "The highest energy at which Cs 5p holds most of the states is −7.33 eV, and the next band begins 0.90 eV above that.", "The rest of the states lies in shells that aren't named, such as most elements' outer s, or in no orbital, as between the atoms. At the conduction-band bottom it is so large that the named shells are a poor description. Most metals' empty p shells aren't projected on, so their neighbours' counts and shares take in part of that weight."]}, "run_times": {"this_property": ["Our DFT code, r²SCAN+rVV10 single point with density of states (9 atoms, 4×4×4 k-mesh, 567-point k-mesh for the density of states): 2.2 min on 16 vCPUs (Intel Xeon)."]}}